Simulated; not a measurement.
{"formula": "La4Ni2GaGe4", "space_group": "C2/m", "property": "optical response and colour of a metal", "method": {"name": "r²SCAN", "program": "dft", "known_error": "In our tests on 21 metals, its reflectance near 633 nm missed the measured one by 4 percentage points in the median, but by 19 to 28 in copper, TiN and AuAl₂, and in an earlier test by 38 in VN."}, "notes": ["The spectrum is that of independent particles, without local fields or spin–orbit coupling. The free electrons' damping isn't calculated, but taken as 0.1 eV. The transitions between bands are smeared by 0.1 eV, and their lifetimes, which would smooth peaks and dips, are left out.", "A reflectance is a flat surface's at normal incidence, and the colour is that of its mirror reflection in daylight. They and ε are means over polarisations. The film is free-standing and has that mean ε, and the sunlight is AM1.5G. The sphere is far smaller than the wavelength, and a value for a range is a mean over photon energy.", "r²SCAN misplaces the f levels of La, so the transitions from or to them are unreliable.", "The lowest plasmon is taken as the first energy at which ε₁ rises through zero with an ε₂ under 2, or under 5 if that zero is sharp. The strongest peak of energy loss can lie far higher. Over 8 eV ε₁ often grazes zero, so the plasmon can be many eV wide, and another zero could have counted. Its energy hasn't been tested against measurement."], "structure": {"cell": {"a": 16.245, "b": 4.347, "c": 7.207, "beta": 106.1}, "sites": [["La", "4i", 0.3501, 0, 0.0546], ["La", "4i", 0.4086, 0, 0.6292], ["Ni", "4i", 0.2088, 0, 0.6529], ["Ga", "2a", 0, 0, 0], ["Ge", "4i", 0.0616, 0, 0.6565], ["Ge", "4i", 0.2227, 0, 0.3106]], "relaxed_in": "r²SCAN", "starting_structure": "a guess, made by putting other elements into a structure that a learned potential had relaxed, and scaling its cell"}, "values": {"unscreened_plasma_energy_of_free_electrons_eV": 2.26, "least_unscreened_plasma_energy_over_polarisations_eV": 1.86, "polarisation_of_plasmon_and_onset": "in the direction in which the crystal conducts best", "lowest_plasmon_eV": 13.81, "interband_onset_eV": null, "reflectance_percent": {"450 nm": 48, "550 nm": 50, "633 nm": 52, "650 nm": 52}, "permittivity_at_633_nm": {"ε1": 1.5, "ε2": 20}, "interband_ε2": {"0.5 eV": 45, "0.75 eV": 43, "1 eV": 35, "1.25 eV": 27, "1.5 eV": 26, "2 eV": 19, "3 eV": 14, "5 eV": 8.8}, "colour_CIELAB": {"L*": 76, "a*": 1, "b*": 2, "C*": 2}, "sunlight_absorbed_by_an_opaque_piece_percent": 46, "daylight_through_a_10_nm_film_percent": 25, "width_of_hyperbolic_range_eV": 0.0, "absorption_of_a_small_sphere_in_water_um2_per_um3": {"400 to 700 nm": 15, "700 to 1350 nm": 5.0}, "mean_interband_ε2_from_800_to_2500_nm": 35}, "ground_state": {"method": "r²SCAN", "program": "dft", "energy_above_hull_meV_per_atom": 64, "magnetic_order": "none"}, "notes_on_the_results": {"notes": ["The free electrons' plasma energy is 2.26 eV (2.8 along b, 2.0 perpendicular to the ab plane and 1.9 along a). The plasmon is given for light polarised in the direction in which the crystal conducts best. That polarisation's ε₁ first rises through zero at 0.55 eV, but with an ε₂ of 30 that is too damped to count as a plasmon. The lowest zero that is sharp, or has little loss, is the plasmon at 13.81 eV.", "For light polarised in the direction in which the crystal conducts best, the ε₂ of the transitions between bands is already over 1 at 0.3 eV, the lowest energy that is looked at, so no onset is given. A clear window, in which it stays under 1 just above the plasmon, is looked for only where the plasmon lies under 5 eV.", "At 633 nm, by axis, ε is −0.52 + 22i along a, 1.4 + 20i perpendicular to the ab plane and 3.7 + 18i along b. Depending on the polarisation, the reflectance runs from 49 to 56%, a contrast of 7 points.", "The absorption of a small sphere of it in water has no strong, clear peak between 0.5 and 5 eV, but rises to 58 μm² per μm³ by 5 eV. The sphere's plasmon needs ε₁ near −3.5 and a small ε₂.", "From 3.32 eV to 4.52 eV, ε₁ is negative for one polarisation and positive for another, and that is the widest of several such stretches. But to count as hyperbolic it has to be larger in size than ε₂ in both, and no such range is 0.05 eV wide. Within that stretch it comes nearest at 3.82 eV, where ε is −2.3 + 10i at 3° from a and 2.1 + 9.2i along b."]}, "run_times": {"this_property": ["r²SCAN single point with independent-particle optics (11 atoms, 240 k-points, 120-point k-mesh for the optics, 203 bands, k·p interpolation between the k-points): 73 s on 16 vCPUs (AMD EPYC)."]}}